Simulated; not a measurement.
{"formula": "MnFe7", "space_group": "I4/mmm", "property": "shifts of the vibrations at Γ with pressure", "method": {"name": "harmonic modes at Γ, from force constants by displacements in r²SCAN, in cells with 2% less and more volume, with the shape and atoms relaxed, in the same magnetic order", "program": "The DFT code, with our own scripts for the modes and their slopes", "known_error": "In our only test on a metal, Sb, the slope was nearly twice the measured one, while in 14 insulators without moments, half of 62 measured slopes, all under 10 cm⁻¹ per GPa, were met within 0.4."}, "notes": ["A Grüneisen parameter is −d ln ν/d ln V, and a slope is that times the frequency over the bulk modulus, both at zero pressure and 0 K.", "In our tests, two codes' Grüneisen parameters differed by up to 0.15 for lines above 170 cm⁻¹, and mostly by up to 0.4 for those from 90 to 150, and none under 90 was compared. For a line near 90 cm⁻¹ that pressure softens fast, they were −5.9 and −4.4.", "In our tests on 20 non-magnetic metals in r²SCAN, 1.5 times the k-points along each axis changed the highest line's Grüneisen parameter by 3% or less in 18, and by 10 and 14% in the other two.", "The k-points can move a metal's low modes far: in our tests a denser mesh raised one by half in one metal, and made a large imaginary one real in another.", "The remaining notes are on the crystal's structure and ground state.", "r²SCAN puts the magnetic metals Cr, Fe and Co too low in energy beside many of their compounds, so one that has been made can seem unstable, most of all where that element is among its competing phases.", "r²SCAN can give a metal moments that are too large, or that the real one lacks, and can choose the wrong order."], "caution": "Some of these results are doubtful; see the notes after them.", "values": {"highest_mode_slope_cm-1_per_GPa": 2.5, "highest_mode_gruneisen_parameter": 1.44, "least_gruneisen_parameter_of_modes_from_50_cm-1": 1.3, "modes": [{"frequency_cm-1": 149, "symmetry": "Eu", "allowed_in": "infrared", "gruneisen_parameter": 1.8, "slope_cm-1_per_GPa": 1.6, "kinetic_energy_and_motion": "Fe 60%, Mn 40%"}, {"frequency_cm-1": 156, "symmetry": "Eg", "allowed_in": "Raman", "gruneisen_parameter": 2.2, "slope_cm-1_per_GPa": 2.1, "kinetic_energy_and_motion": "Fe 100%"}, {"frequency_cm-1": 188, "symmetry": "Eu", "allowed_in": "infrared", "gruneisen_parameter": 2.06, "slope_cm-1_per_GPa": 2.4, "kinetic_energy_and_motion": "Fe 98%"}, {"frequency_cm-1": 203, "symmetry": "Eg", "allowed_in": "Raman", "gruneisen_parameter": 1.3, "slope_cm-1_per_GPa": 1.6, "kinetic_energy_and_motion": "Fe 100%"}, {"frequency_cm-1": 206, "symmetry": "B1g", "allowed_in": "Raman", "gruneisen_parameter": 1.43, "slope_cm-1_per_GPa": 1.8, "kinetic_energy_and_motion": "Fe 100%"}, {"frequency_cm-1": 216, "symmetry": "A2u", "allowed_in": "infrared", "gruneisen_parameter": 1.73, "slope_cm-1_per_GPa": 2.3, "kinetic_energy_and_motion": "Fe 63%, Mn 37%"}, {"frequency_cm-1": 219, "symmetry": "A1g", "allowed_in": "Raman", "gruneisen_parameter": 1.64, "slope_cm-1_per_GPa": 2.2, "kinetic_energy_and_motion": "Fe 100%"}, {"frequency_cm-1": 220, "symmetry": "B2u", "allowed_in": "neither Raman nor infrared", "gruneisen_parameter": 1.6, "slope_cm-1_per_GPa": 2.1, "kinetic_energy_and_motion": "Fe 100%"}, {"frequency_cm-1": 220, "symmetry": "A2u", "allowed_in": "infrared", "gruneisen_parameter": 1.8, "slope_cm-1_per_GPa": 2.4, "kinetic_energy_and_motion": "Fe 76%, Mn 24%"}, {"frequency_cm-1": 229, "symmetry": "Eu", "allowed_in": "infrared", "gruneisen_parameter": 2.28, "slope_cm-1_per_GPa": 3.2, "kinetic_energy_and_motion": "Fe 83%, Mn 17%"}, {"frequency_cm-1": 232, "symmetry": "A1g", "allowed_in": "Raman", "gruneisen_parameter": 1.6, "slope_cm-1_per_GPa": 2.2, "kinetic_energy_and_motion": "Fe 100%"}, {"frequency_cm-1": 266, "symmetry": "Eg", "allowed_in": "Raman", "gruneisen_parameter": 2.1, "slope_cm-1_per_GPa": 3.4, "kinetic_energy_and_motion": "Fe 100%"}, {"frequency_cm-1": 278, "symmetry": "A2u", "allowed_in": "infrared", "gruneisen_parameter": 1.73, "slope_cm-1_per_GPa": 2.9, "kinetic_energy_and_motion": "Fe 73%, Mn 27%"}, {"frequency_cm-1": 293, "symmetry": "Eu", "allowed_in": "infrared", "gruneisen_parameter": 1.44, "slope_cm-1_per_GPa": 2.5, "kinetic_energy_and_motion": "Fe 72%, Mn 28%"}], "bulk_modulus_GPa": 165, "percent_change_of_axes_for_1_percent_of_volume": {"a": 0.36, "c": 0.29}}, "structure": {"cell": {"a": 4.098, "c": 11.614}, "sites": [["Mn", "2a", 0, 0, 0], ["Fe", "2b", 0, 0, 0.5], ["Fe", "4e", 0, 0, 0.2483], ["Fe", "8g", 0, 0.5, 0.1295]], "relaxed_in": "r²SCAN", "starting_structure": "a calculated one from the Alexandria database"}, "ground_state": {"method": "r²SCAN", "program": "dft", "energy_above_hull_meV_per_atom": 59, "magnetic_order": "ferromagnetic"}, "notes_on_the_results": {"notes": ["If it's really a metal, free electrons largely hide the infrared lines.", "A separate calculation of its harmonic spectrum, by frozen waves, found no imaginary mode at its own wavevectors."]}, "run_times": {"this_property": ["r²SCAN relaxation in a fixed cell, 7 runs (8 atoms, 864 k-points, spin-polarised): from 11 s (1 step) to 26 s (3 steps) on 16 vCPUs, summing to 1.8 min.", "r²SCAN finite-difference Γ-point phonons with their ground state, 3 runs (8 atoms, 864 k-points, spin-polarised): 4.2 to 14 min each on 16 vCPUs, summing to 29 min.", "Together these used 8.2 vCPU-hours."]}}